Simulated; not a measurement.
{"formula": "Ca5Rh3", "space_group": "P6_3/mcm", "property": "relaxed structure and formation energy", "method": {"name": "r²SCAN", "program": "dft", "known_error": "On alloys and other crystals with few anions or none in our tests, it missed measured formation enthalpies by 0.05 eV per atom and volumes by 1.5% on average. Its competing phases and elements may have used any of our builds. Put on one zero, their energies agreed within 0.13 meV per atom in nine of ten, but about one magnetic run in fifty ended in another state."}, "notes": ["A learned potential took the relaxation's first steps, and DFT finished it. No distortion of lower symmetry was looked for, except any that an order of spins or orbitals brings, so the crystal may be unstable against one.", "The hull is built from a list of measured and predicted phases of these elements, in the same method. Most of those were relaxed by a learned potential and then loosely by DFT, which in a few left the potential's cell as it was.", "In our tests the cohesive energies of 22 transition metals missed by 0.4 eV per atom on average, and a compound carries its elements' errors in proportion.", "The states at the Fermi level are averaged over about 0.1 eV.", "A label such as Ca1 counts that element's sites, in the structure's order.", "The formation energy is relative to fcc Ca and fcc Rh.", "Our list of phases has no other structure of this formula, so none was compared."], "structure": {"cell": {"a": 8.389, "c": 6.277}, "sites": [["Ca", "4d", "1/3", "2/3", 0], ["Ca", "6g", 0.2634, 0, 0.25], ["Rh", "6g", 0.6044, 0, 0.25]], "relaxed_in": "r²SCAN", "before_relaxation": {"source": "a calculated one from the Open Quantum Materials Database", "space_group": "P6_3/mcm", "cell": {"a": 8.447, "c": 6.278}, "sites": [["Ca", "4d", "1/3", "2/3", 0], ["Ca", "6g", 0.2635, 0, 0.25], ["Rh", "6g", 0.6048, 0, 0.25]]}}, "values": {"formation_energy_eV_per_atom": -0.298, "energy_above_hull_meV_per_atom": 62, "cohesive_energy_eV_per_atom": 3.64, "band_gap_eV": 0.0, "states_at_fermi_level_per_eV_per_atom": 0.44, "unenhanced_sommerfeld_coefficient_mJ_per_K2_per_mol_of_atoms": 1.04, "density_g_per_cm3": 4.42, "volume_Å3_per_atom": 23.91, "magnetic_order": "none", "dimensions_of_bonding": 3, "is_polar": false, "nearest_neighbours_Å": {"Ca–Rh": 2.86}, "neighbours": {"Ca1": "6 Rh at 3.02 Å and 8 Ca (2 at 3.14 and 6 at 3.50 Å)", "Ca2": "5 Rh (1 at 2.86, 2 at 2.93 and 2 at 3.33 Å) and 4 Ca at 3.50 Å", "Rh": "9 Ca at 2.86 to 3.33 Å"}, "shortest_distances_of_other_pairs_Å": {"Rh–Rh": 3.59}, "lowest_mixture_of_other_formulas": [{"formula": "Ca5Rh2", "space_group": "C2/c", "share_of_atoms": 0.766, "formation_energy_eV_per_atom": -0.333, "structure_is_from": "Alexandria"}, {"formula": "CaRh2", "space_group": "P6_3/mmc", "share_of_atoms": 0.234, "formation_energy_eV_per_atom": -0.448, "structure_is_by_analogy": true}], "energy_above_that_mixture_meV_per_atom": 62}, "notes_on_the_results": {"notes": ["The relaxed crystal is itself among the listed phases, one from OQMD.", "No lower state came from starting with parallel or opposed spins."]}, "run_times": {"relaxation_and_ground_state": ["The learned potential PET-MAD, first guess at the structure, which DFT may not use (16 atoms): 12 s on 4 vCPUs (Intel Xeon).", "r²SCAN single point, 12 runs: from 8 s (16 atoms, 150 k-points, light settings) to 98 s (16 atoms, 150 k-points, spin-polarised, light settings) on 4 vCPUs, summing to 8.9 min.", "r²SCAN relaxation (16 atoms, 150 k-points, 5 steps): 37 s on 4 vCPUs (Intel Xeon 6975P-C).", "r²SCAN single point with band energies (16 atoms, 175 k-points, bands at 78 k-points): 57 s on 4 vCPUs (Intel Xeon 6975P-C).", "Together these used 43 vCPU-minutes."]}}